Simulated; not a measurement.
{"formula": "Ca3Ac2PuN6", "space_group": "C2/m", "property": "band gap", "method": {"name": "HSE06, without phonons or spin–orbit coupling", "program": "dft", "known_error": "We have no test on such magnets, and in our tests on four magnetic dioxides of actinides HSE06 missed the measured gap by 0.3 eV on average."}, "notes": ["Whether the gap is direct is judged in the zone of the magnetic cell, which is twice as large as the crystal's primitive cell and folds its bands.", "HSE06 with spin–orbit coupling isn't set up here for magnets.", "Spin–orbit coupling, which is left out, splits a partly filled f shell, and may change this gap markedly.", "The remaining notes are on the crystal's structure and ground state.", "A partly filled 5f shell has several states in r²SCAN, and a calculation can end in one that is up to 0.1 eV per atom above the lowest, with another gap and another ranking of the magnetic orders.", "r²SCAN puts the filled 5f levels of plutonium too high and the empty ones too low, so the real gap may be much wider than r²SCAN's.", "r²SCAN can choose the wrong magnetic order, or give one to a crystal that really has none."], "caution": "The crystal's structure or ground state is in some doubt; see the notes after the results.", "values": {"band_gap_eV": 1.73, "gap_type": "indirect", "least_direct_gap_eV": 1.83, "band_gap_with_spin_orbit_eV": null}, "structure": {"cell": {"a": 6.342, "b": 11.267, "c": 6.156, "beta": 109.65}, "sites": [["Ca", "2a", 0, 0, 0], ["Ca", "4g", 0, 0.3568, 0], ["Ac", "4h", 0, 0.166, 0.5], ["Pu", "2d", 0, 0.5, 0.5], ["N", "4i", 0.265, 0, 0.7332], ["N", "8j", 0.2074, 0.3644, 0.7189]], "relaxed_in": "r²SCAN", "starting_structure": "a calculated one from the Alexandria database"}, "ground_state": {"method": "r²SCAN", "program": "dft", "energy_above_hull_meV_per_atom": 74, "band_gap_eV": 0.65, "band_gap_with_spin_orbit_eV": 0.57, "magnetic_order": "antiferromagnetic"}, "notes_on_the_results": {"notes": ["The remaining notes are on the crystal's structure and ground state.", "The ground state's moments on plutonium are the spins alone, without the orbital moments that spin–orbit coupling brings. The real moments on plutonium, and their order, may be quite different, or they may vanish."]}, "run_times": {"this_property": ["HSE06 single point with band energies (24 atoms, 12 k-points, bands at 3 k-points, spin-polarised): 4.8 min on 32 vCPUs (AMD EPYC).", "PBEsol+U single point, 6 runs (24 atoms, 9 k-points, spin-polarised): 11 to 32 s each on 4 vCPUs (AMD EPYC), summing to 1.9 min.", "PBEsol+U search for the lowest filling of the orbitals (24 atoms, 9 k-points, spin-polarised, light settings): 72 s on 4 vCPUs (AMD EPYC).", "HSE06 single point (24 atoms, 12 k-points, spin-polarised): 3.6 min on 32 vCPUs (AMD EPYC).", "Together these used 4.7 vCPU-hours."]}}